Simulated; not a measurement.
{"formula": "Sr3MnTa2O9", "space_group": "P-3m1", "property": "refractive index and optical absorption", "method": {"name": "r²SCAN+U by independent particles, moved to HSE06's gap, without excitons, local fields, phonons or spin–orbit coupling", "program": "dft", "known_error": "We have no test on magnets, and in our tests on 54 other crystals with direct gaps over 1.2 eV, it missed the refractive index measured below the gap by 3% on average."}, "notes": ["In a magnet one shift for all transitions is crude, and those within an ion's own shell, which colour many such crystals, are missing.", "Spin–orbit coupling, which is left out, narrows the band gap by an estimated 0.07 eV, and may move the onsets by as much.", "The onsets share the error of HSE06's gap. In our tests on 44 magnetic insulators of 3d metals, HSE06 missed the measured gap, mostly an edge of absorption, by 0.7 eV on average, and was usually too wide.", "The remaining notes are on the crystal's structure and ground state.", "In our tests on oxides of divalent Mn or Ni, the gap in r²SCAN with a U was mostly too narrow, by up to 1.8 eV.", "r²SCAN+U can choose the wrong magnetic order, or give one to a crystal that really has none."], "caution": "Some of these results are doubtful; see the notes after them.", "structure": {"cell": {"a": 5.715, "c": 7.049}, "sites": [["Sr", "1a", 0, 0, 0], ["Sr", "2d", "1/3", "2/3", 0.338], ["Mn", "1b", 0, 0, 0.5], ["Ta", "2d", "1/3", "2/3", 0.8259], ["O", "3e", 0.5, 0, 0], ["O", "6i", 0.1717, 0.8283, 0.6779]], "relaxed_in": "r²SCAN+U (U = 1.7 eV on Mn)", "starting_structure": "a calculated one, made by putting other elements into a structure from the Materials Project or the Crystallography Open Database and relaxing it with the learned potential PET-OMat"}, "values": {"refractive_index_at_long_wavelengths": 2.02, "electronic_permittivity": 4.07, "refractive_index_at_589_nm": 2.06, "refractive_index_at_589_nm_by_polarisation": {"across c": 2.07, "along c": 2.06}, "birefringence_at_long_wavelengths": 0.014, "birefringence_at_589_nm": 0.013, "abbe_number": 31, "onset_of_direct_absorption_at_1_per_μm_eV": 4.09, "onset_above_band_gap_eV": 1.16, "onset_of_direct_absorption_at_10_per_μm_eV": 5.03, "direct_absorption_at_589_nm_per_μm": 0, "efficiency_of_an_ideal_solar_cell_0.5_μm_thick_by_direct_absorption_percent": 1.1}, "ground_state": {"method": "r²SCAN+U", "program": "dft", "energy_above_hull_meV_per_atom": 0, "magnetic_order": "antiferromagnetic"}, "notes_on_the_results": {"notes": ["Every transition is moved up by 0.94 eV, which makes the least direct gap 3.06 eV, as in HSE06. The band gap in HSE06 is 2.93 eV, and without phonons nothing is absorbed between the two.", "The transition across r²SCAN+U's least direct gap is forbidden or nearly so: its Kane energy 2|p|²/m is under 0.01 eV. The first transition at that point whose mean Kane energy is 1 eV or more lies 2.58 eV higher.", "Direct absorption that is under 1 per μm, but can still matter in a thick piece, begins at the least direct gap of 3.06 eV.", "Some polarisation reaches 1 per μm at 3.47 eV, but from 3.69 to 3.84 eV none does, and only at 4.75 eV do they all. By axis, it is first reached at 4.75 eV across c and 3.50 eV along c. In between, the strongest absorption falls back to 0.82 per μm, at 3.76 eV.", "Up to 10 eV, the mean ε₂, smoothed, has peaks of 1.3 at 5.2 eV and 5.9 at 7.5 eV.", "Sunlight (AM1.5G) offers 2.3 mA/cm² above the band gap of 2.93 eV, of which a film 500 nm thick on a mirror, with no reflection at its front, absorbs 0.4 by direct transitions. With only the radiative loss of a perfect absorber with that gap, a film's efficiency would be 1.1%.", "The order of its spins splits polarisations that the given structure makes alike, so the spread of the onsets is unsure, and the birefringence may owe something to that order.", "A weaker band lies below the main absorption, and the onset at 1 per μm may be either's."]}, "run_times": {"this_property": ["HSE06 single point with band energies (30 atoms, 18 k-points, bands at 8 k-points, spin-polarised): 73 s on 16 vCPUs (AMD EPYC).", "r²SCAN+U single point with independent-particle optics, 2 runs (30 atoms, 144 k-points, spin-polarised): 1.8 min (1 k-point for the optics, 102 empty bands) and 47 min (147 empty bands) on 16 vCPUs (AMD EPYC).", "Together these used 13 vCPU-hours."]}}